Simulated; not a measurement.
{"formula": "Rb2GeO3", "space_group": "P2_1/c", "property": "electric field gradients and quadrupole couplings", "method": {"name": "r²SCAN", "program": "dft", "known_error": "In our tests on 74 crystals, 83 quadrupole couplings of various elements lay typically 10% from the measured ones, and within 25% four times in five, though small ones can be far off."}, "notes": ["The gradients are for atoms at rest. Vzz is the tensor's principal value of largest size. A coupling is the size of eQVzz/h, for the isotope's tabulated quadrupole moment Q (Stone, IAEA, INDC(NDS)-0833, 2021). A site's number counts its element's sites in the structure's order.", "The remaining notes are on the crystal's structure and ground state.", "The gap in r²SCAN is typically 20 to 30% too narrow, by our tests."], "caution": "Some of these results are doubtful; see the notes after them.", "values": {"sites": {"Rb1": {"Vzz_1e21_V_per_m2": -4.56, "asymmetry": 0.27, "Vzz_axis": "at 63° to its shortest bond (to O)", "isotope": "87Rb", "quadrupole_coupling_size_MHz": 14.7, "highest_NQR_line_MHz": 7.44}, "Rb2": {"Vzz_1e21_V_per_m2": 4.6, "asymmetry": 0.83, "Vzz_axis": "at 83° to its shortest bond (to O)", "isotope": "87Rb", "quadrupole_coupling_size_MHz": 14.9, "highest_NQR_line_MHz": 8.23}, "Rb3": {"Vzz_1e21_V_per_m2": -8.2, "asymmetry": 0.33, "Vzz_axis": "at 23° to its shortest bond (to O)", "isotope": "87Rb", "quadrupole_coupling_size_MHz": 26.5, "highest_NQR_line_MHz": 13.5}, "Rb4": {"Vzz_1e21_V_per_m2": 4.85, "asymmetry": 0.79, "Vzz_axis": "at 81° to its shortest bond (to O)", "isotope": "87Rb", "quadrupole_coupling_size_MHz": 15.6, "highest_NQR_line_MHz": 8.6}, "Rb5": {"Vzz_1e21_V_per_m2": 3.84, "asymmetry": 0.69, "Vzz_axis": "at 73° to its shortest bond (to O)", "isotope": "87Rb", "quadrupole_coupling_size_MHz": 12.4, "highest_NQR_line_MHz": 6.67}, "Rb6": {"Vzz_1e21_V_per_m2": -6.61, "asymmetry": 0.55, "Vzz_axis": "at 14° to its shortest bond (to O)", "isotope": "87Rb", "quadrupole_coupling_size_MHz": 21.3, "highest_NQR_line_MHz": 11.2}, "Ge1": {"Vzz_1e21_V_per_m2": -12.0, "asymmetry": 0.69, "isotope": "73Ge", "quadrupole_coupling_size_MHz": 56.7, "highest_NQR_line_MHz": 9.08}, "Ge2": {"Vzz_1e21_V_per_m2": -11.5, "asymmetry": 0.77, "isotope": "73Ge", "quadrupole_coupling_size_MHz": 54.5, "highest_NQR_line_MHz": 8.62}, "Ge3": {"Vzz_1e21_V_per_m2": -11.5, "asymmetry": 0.78, "isotope": "73Ge", "quadrupole_coupling_size_MHz": 54.7, "highest_NQR_line_MHz": 8.65}, "O1": {"Vzz_1e21_V_per_m2": 9.06, "asymmetry": 0.06, "isotope": "17O", "quadrupole_coupling_size_MHz": 5.61, "highest_NQR_line_MHz": 1.68}, "O2": {"Vzz_1e21_V_per_m2": 9.79, "asymmetry": 0.04, "isotope": "17O", "quadrupole_coupling_size_MHz": 6.06, "highest_NQR_line_MHz": 1.82}, "O3": {"Vzz_1e21_V_per_m2": 9.79, "asymmetry": 0.72, "isotope": "17O", "quadrupole_coupling_size_MHz": 6.06, "highest_NQR_line_MHz": 1.68}, "O4": {"Vzz_1e21_V_per_m2": 9.61, "asymmetry": 0.04, "isotope": "17O", "quadrupole_coupling_size_MHz": 5.95, "highest_NQR_line_MHz": 1.78}, "O5": {"Vzz_1e21_V_per_m2": 10.2, "asymmetry": 0.06, "isotope": "17O", "quadrupole_coupling_size_MHz": 6.29, "highest_NQR_line_MHz": 1.89}, "O6": {"Vzz_1e21_V_per_m2": 9.73, "asymmetry": 0.01, "isotope": "17O", "quadrupole_coupling_size_MHz": 6.02, "highest_NQR_line_MHz": 1.81}, "O7": {"Vzz_1e21_V_per_m2": 10.5, "asymmetry": 0.63, "isotope": "17O", "quadrupole_coupling_size_MHz": 6.49, "highest_NQR_line_MHz": 1.83}, "O8": {"Vzz_1e21_V_per_m2": 9.21, "asymmetry": 0.02, "isotope": "17O", "quadrupole_coupling_size_MHz": 5.7, "highest_NQR_line_MHz": 1.71}, "O9": {"Vzz_1e21_V_per_m2": 10.1, "asymmetry": 0.57, "isotope": "17O", "quadrupole_coupling_size_MHz": 6.23, "highest_NQR_line_MHz": 1.77}}}, "structure": {"cell": {"a": 6.669, "b": 13.523, "c": 16.736, "beta": 107.34}, "sites": [["Rb", "4e", 0.0206, 0.1166, 0.4178], ["Rb", "4e", 0.1103, 0.1164, 0.8592], ["Rb", "4e", 0.1119, 0.6991, 0.3014], ["Rb", "4e", 0.2719, 0.5866, 0.5282], ["Rb", "4e", 0.3456, 0.5052, 0.7787], ["Rb", "4e", 0.4238, 0.6435, 0.9968], ["Ge", "4e", 0.1686, 0.1171, 0.6342], ["Ge", "4e", 0.2693, 0.1522, 0.0997], ["Ge", "4e", 0.4677, 0.2468, 0.2853], ["O", "4e", 0.0687, 0.582, 0.8533], ["O", "4e", 0.0987, 0.0615, 0.1133], ["O", "4e", 0.116, 0.235, 0.5801], ["O", "4e", 0.2747, 0.7289, 0.6588], ["O", "4e", 0.2875, 0.0395, 0.5798], ["O", "4e", 0.3032, 0.1943, 0.3361], ["O", "4e", 0.3451, 0.1395, 0.7379], ["O", "4e", 0.3904, 0.1329, 0.0237], ["O", "4e", 0.4748, 0.1714, 0.197]], "relaxed_in": "r²SCAN", "starting_structure": "a measured one from the Crystallography Open Database"}, "ground_state": {"method": "r²SCAN", "program": "dft", "energy_above_hull_meV_per_atom": 0, "magnetic_order": "none"}, "notes_on_the_results": {"notes": ["Where the asymmetry is near 1, Vzz's sign and axis say little."]}, "run_times": {"this_property": ["r²SCAN single point with electric field gradients (72 atoms, 36 k-points): 71 s on 16 vCPUs (Intel Xeon)."]}}